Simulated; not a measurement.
{"formula": "Dy12Mn5C15", "space_group": "P-62m", "property": "orbital make-up of the electronic states", "method": {"name": "r²SCAN, with Löwdin's projections of the states", "program": "our DFT code", "known_error": "In our tests on 61 crystals, our DFT code and VASP agreed within 0.05 eV on a centre and 1 point on a share nine times in ten, but another choice of orbitals often changes a share by 10 to 60% of itself, and typically moves a centre by 0.1 eV, or by 0.3 for an early metal's d and 0.7 for a metal's p."}, "notes": ["Our DFT code projects the states on free atoms' orbitals, made orthogonal by Löwdin's method, and our own script averages over energy, so counts and shares are approximate.", "A shell's centre is the mean energy of the middle 80% of its filled states, over all its element's atoms, and its marks are the means around their 10% and 90% points. Its count includes its share of the bonds, so a formally empty shell has one too.", "Energies are from the Fermi level, and states are counted down to −12 eV, or −17 for Dy 5d and C 2p. A shell may have gaps between its marks, so its centre is a mean and needn't be a level. Weight in a distant band can pull a mark far out, and the centre too.", "Densities of states are of both spins, and are converged to about 5%, except beside narrow peaks and in dips. Those at the Fermi level are averaged over about 0.1 eV, so beside a steep edge they take in its tail.", "The rest of the states lies in shells that aren't named, such as most elements' outer s, or in no orbital, as between the atoms. Most metals' empty p shells aren't projected on, so their neighbours' counts and shares take in part of that weight.", "The d shell of Dy is wide enough to take in part of the neighbours' states, so its weight in the filled states and at the Fermi level can be too high.", "The remaining notes are on the crystal's structure and ground state.", "Dy is calculated as trivalent, with its 4f electrons held in the core, so their moment and levels are left out. Its PAW file is pslibrary's, regenerated with an added f projector that was set by agreement with VASP.", "r²SCAN can give a metal moments that are too large, or that the real one lacks, and can choose the wrong order."], "structure": {"cell": {"a": 10.454, "c": 5.054}, "sites": [["Dy", "3f", 0.2069, 0, 0], ["Dy", "3f", 0.5716, 0, 0], ["Dy", "6k", 0.1858, 0.4557, 0.5], ["Mn", "2c", "1/3", "2/3", 0], ["Mn", "3g", 0.8461, 0, 0.5], ["C", "3g", 0.2057, 0, 0.5], ["C", "3g", 0.5445, 0, 0.5], ["C", "3g", 0.6728, 0, 0.5], ["C", "6j", 0.1967, 0.4778, 0]], "relaxed_in": "r²SCAN", "starting_structure": "a calculated one from the Materials Project"}, "values": {"filled_shells": {"Dy 5d": {"electrons_per_atom": 2.0, "centre_eV": null, "lower_mark_eV": null, "upper_mark_eV": -0.7}, "Mn 3d": {"electrons_per_atom": 5.7, "centre_eV": -2.63, "lower_mark_eV": -5.4, "upper_mark_eV": -0.8}, "C 2p": {"electrons_per_atom": 3.2, "centre_eV": -3.57, "lower_mark_eV": -6.4, "upper_mark_eV": -1.4}}, "states_at_the_fermi_level_per_eV_per_atom": 0.32, "mean_states_per_eV_per_atom_in_ranges_from_the_fermi_level": {"−1.5 to 0 eV": 0.37, "−0.3 to 0 eV": 0.29, "0 to 0.3 eV": 0.34, "0 to 1.5 eV": 0.41}, "shares_at_the_fermi_level_percent": {"Dy 5d": 44, "Mn 3d": 29, "C 2p": 19, "the rest": 8}, "states_at_the_fermi_level_per_eV_per_atom_of_its_element": {"Dy 5d": 0.37, "Mn 3d": 0.58, "C 2p": 0.13}}, "ground_state": {"method": "r²SCAN", "program": "our DFT code", "energy_above_hull_meV_per_atom": 0, "magnetic_order_without_4f_moments": "ferrimagnetic"}, "notes_on_the_results": {"notes": ["Part of Dy 5d lies far down, among the s bands, which pull its lower mark down to −9.4 eV, and can pull its centre too, which comes out at −3.22 eV, so neither is given as a value.", "Within 1.5 eV of the Fermi level the density of states, per eV and atom and averaged over about 0.1 eV, is highest (0.60) at −1.10 eV. Within 1.5 eV of the Fermi level it is lowest (0.26) at −0.70 eV."]}, "run_times": {"this_property": ["Our DFT code, r²SCAN single point with density of states (32 atoms, 112 k-points, 832-point k-mesh for the density of states, spin-polarised): 5.3 min on 16 vCPUs (AMD EPYC)."]}}